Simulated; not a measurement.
{"formula": "C17H16O2", "space_group": "P2_1", "property": "refractive index and optical absorption", "method": {"name": "r²SCAN+rVV10 by independent particles, moved to HSE06's gap, without excitons, local fields, phonons or spin–orbit coupling", "program": "dft", "known_error": "In our tests on three crystals of molecules or rare-gas atoms the refractive index was 6 to 9% too high, partly because their relaxed cells are denser than the measured ones."}, "notes": ["Local fields, which are strong in a molecule or a molecular ion, would lower the index most along its bonds, and can halve the birefringence, though they hardly changed a carbonate's.", "The onsets rest on HSE06's gap, which is too narrow in such crystals, and leave out excitons, which lower a real edge and so take back much of that error, or reverse it. In our two tests, that gap lay 0.3 and 0.4 eV above the measured edge of absorption.", "Coordinates of k are in the reciprocal axes of the conventional cell.", "The remaining notes are on the crystal's structure and ground state.", "In a crystal of molecules, the gap in r²SCAN+rVV10 was typically 35 to 45% narrower than by G₀W₀ in our tests."], "values": {"refractive_index_at_long_wavelengths": 1.78, "electronic_permittivity": 3.16, "refractive_index_at_589_nm": 1.83, "refractive_index_at_589_nm_by_polarisation": {"along b": 1.76, "at 11° from c": 1.81, "at 18° from a": 1.9}, "birefringence_at_long_wavelengths": 0.131, "birefringence_at_589_nm": 0.144, "abbe_number": 22, "onset_of_direct_absorption_at_1_per_μm_eV": 3.96, "onset_above_band_gap_eV": 0.03, "onset_of_direct_absorption_at_10_per_μm_eV": 4.6, "direct_absorption_at_589_nm_per_μm": 0, "efficiency_of_an_ideal_solar_cell_0.5_μm_thick_by_direct_absorption_percent": 0.0}, "structure": {"cell": {"a": 6.077, "b": 6.6, "c": 15.428, "beta": 96.06}, "sites": [["C", "2a", -0.0171, -0.0165, 0.443], ["C", "2a", 0.0029, 0.069, 0.7533], ["C", "2a", 0.0104, 0.2408, 0.8185], ["C", "2a", 0.0474, 0.581, 0.6373], ["C", "2a", 0.0876, 0.5165, 0.9551], ["C", "2a", 0.1127, 0.0172, 0.0989], ["C", "2a", 0.1528, 0.8806, 0.1676], ["C", "2a", 0.1884, 0.4763, 0.504], ["C", "2a", 0.2104, 0.2422, 0.872], ["C", "2a", 0.2499, 0.6706, 0.6664], ["C", "2a", 0.2526, 0.3793, 0.9404], ["C", "2a", 0.2486, 0, 0.7561], ["C", "2a", 0.288, 0.7695, 0.7544], ["C", "2a", 0.3564, 0.0873, 0.8422], ["C", "2a", 0.3906, 0.5658, 0.532], ["C", "2a", 0.3572, 0.1109, 0.684], ["C", "2a", 0.4211, 0.661, 0.6127], ["H", "2a", 0.0585, 0.6211, 0.3126], ["H", "2a", 0.0852, 0.0866, 0.3209], ["H", "2a", 0.1154, 0.6251, 0.0078], ["H", "2a", 0.1642, 0.3994, 0.4417], ["H", "2a", 0.1394, 0.9104, 0.464], ["H", "2a", 0.1842, 0.6985, 0.7992], ["H", "2a", 0.2379, 0.1283, 0.0875], ["H", "2a", 0.243, 0.459, 0.1862], ["H", "2a", 0.3084, 0.8848, 0.2091], ["H", "2a", 0.2748, 0.0671, 0.6205], ["H", "2a", 0.3411, 0.275, 0.6898], ["H", "2a", 0.4097, 0.3788, 0.9809], ["H", "2a", 0.42, 0.2279, 0.3646], ["H", "2a", 0.4609, 0.746, 0.7802], ["H", "2a", 0.5247, 0.5614, 0.4911], ["H", "2a", 0.4676, 0.572, 0.3137], ["O", "2a", 0.1318, 0.4071, 0.2218], ["O", "2a", 0.4604, 0.5409, 0.1226]], "relaxed_in": "r²SCAN+rVV10", "starting_structure": "a measured one from the Crystallography Open Database"}, "ground_state": {"method": "r²SCAN+rVV10", "program": "dft", "energy_above_hull_meV_per_atom": 160, "magnetic_order": "none"}, "notes_on_the_results": {"notes": ["Every transition is moved up by 0.80 eV, which makes the least direct gap 3.93 eV, as in HSE06. That is also its band gap, to within 0.02 eV.", "The transition across r²SCAN+rVV10's least direct gap, at a point near k = (0.4, 0, 0.17), is weak: its Kane energy 2|p|²/m is 0.02 eV, as a mean over polarisations. The first transition at that point whose mean Kane energy is 1 eV or more lies 1.72 eV higher.", "The polarisations' onsets lie close together: their spread, from where one reaches 1 per μm to where all do, is 0.07 eV.", "Up to 11 eV, the mean ε₂, smoothed by 0.1 eV, has peaks of 2.8 at 4.8 eV, 6.0 at 6.0 eV and 1.3 at 7.5 eV."]}, "run_times": {"this_property": ["HSE06 single point with band energies (70 atoms, 12 k-points, bands at 7 k-points): 69 s on 16 vCPUs (Intel Xeon).", "r²SCAN+rVV10 single point with independent-particle optics (70 atoms, 32 k-points, 16-point k-mesh for the optics, 253 bands, k·p interpolation between the k-points): 59 s on 16 vCPUs (Intel Xeon).", "r²SCAN+rVV10 single point with independent-particle optics (70 atoms, 32 k-points, 1 k-point for the optics, 95 empty bands): 39 s on 16 vCPUs (AMD EPYC).", "Together these used 45 vCPU-minutes."]}}